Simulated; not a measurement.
{"formula": "La4B3C4", "space_group": "P2/m", "property": "electric field gradients and quadrupole couplings", "method": {"name": "r²SCAN", "program": "dft", "known_error": "In our tests on 74 crystals, 83 quadrupole couplings of various elements lay typically 10% from the measured ones, and within 25% four times in five, though small ones can be far off."}, "notes": ["The gradients are for atoms at rest. Vzz is the tensor's principal value of largest size. A coupling is the size of eQVzz/h, for the isotope's tabulated quadrupole moment Q (Stone, IAEA, INDC(NDS)-0833, 2021). A site's number counts its element's sites in the structure's order."], "structure": {"cell": {"a": 3.951, "b": 3.895, "c": 12.339, "beta": 98.19}, "sites": [["La", "2m", 0.2853, 0, 0.3459], ["La", "2n", 0.3169, 0.5, 0.8716], ["B", "1a", 0, 0, 0], ["B", "2n", 0.1295, 0.5, 0.5558], ["C", "2m", 0.1602, 0, 0.1149], ["C", "2n", 0.2263, 0.5, 0.6734]], "relaxed_in": "r²SCAN", "starting_structure": "a guess, made by putting other elements into another crystal's structure, and relaxing or resizing it with learned potentials"}, "values": {"sites": {"La1": {"Vzz_1e21_V_per_m2": 10.8, "asymmetry": 0.08, "isotope": "139La", "quadrupole_coupling_size_MHz": 53.7, "highest_NQR_line_MHz": 11.5}, "La2": {"Vzz_1e21_V_per_m2": 19.6, "asymmetry": 0.03, "isotope": "139La", "quadrupole_coupling_size_MHz": 97.6, "highest_NQR_line_MHz": 20.9}, "B1": {"Vzz_1e21_V_per_m2": -3.0, "asymmetry": 0.03, "Vzz_axis": "towards a neighbouring C", "isotope": "11B", "quadrupole_coupling_size_MHz": 2.94, "highest_NQR_line_MHz": 1.47}, "B2": {"Vzz_1e21_V_per_m2": -2.79, "asymmetry": 0.03, "Vzz_axis": "towards a neighbouring C", "isotope": "11B", "quadrupole_coupling_size_MHz": 2.74, "highest_NQR_line_MHz": 1.37}, "C1": {"Vzz_1e21_V_per_m2": -1.7, "asymmetry": 0.21}, "C2": {"Vzz_1e21_V_per_m2": -2.89, "asymmetry": 0.06}}}, "ground_state": {"method": "r²SCAN", "program": "dft", "energy_above_hull_meV_per_atom": 17, "magnetic_order": "none"}, "notes_on_the_results": {"notes": ["By Löwdin's projections, B1's p orbital along the axis of Vzz holds 0.92 electrons, and the two across it 0.73 each on average; B2's p orbital along the axis of Vzz holds 0.97 electrons, and the two across it 0.76 each on average. These counts move charge from anions to cations, so they compare only between sites with like neighbours, and to about 0.03 electron. In our tests such counts followed large changes of a gradient, but not always those of about 10%.", "At La1, La2, C1 and C2, a coarser mesh of k-points may change the gradient by up to a quarter, or by 0.04 × 10²¹ V/m² where it is small.", "The remaining notes are on the crystal's structure and ground state.", "The crystal's relaxation began in space group P-1 with 11 atoms in the primitive cell, and ended within 0.03 Å of the higher symmetry of space group P2/m."]}, "run_times": {"this_property": ["r²SCAN single point with electric field gradients, 2 runs (11 atoms): 9 s (480 k-points) and 24 s (1,024 k-points) on 16 vCPUs (AMD EPYC).", "r²SCAN single point (11 atoms, 480 k-points): 16 s on 16 vCPUs (AMD EPYC).", "Together these used 13 vCPU-minutes."]}}